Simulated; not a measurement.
{"material": "amorphous SiO₂/largely crystalline HfO₂ with an oxide layer of 75% Al and 25% Eu", "family": "dipole layers between amorphous silica and largely crystalline hafnia", "design": {"dopant": "Eu", "codopant": "Al", "share": 75}, "added_cations_1e14_per_cm2": {"Al": 5.44, "Eu": 1.81}, "method": "Learned potentials made this structure. NEP89 quenched the two films, and PET-MAD relaxed them, and then, with every mass set to 25 u, melted the middle of the stack at 5000 K, held it at 3200 K for 4.5 ps, cooled it to 1400 K in 9 ps and then to 100 K, and relaxed it. r²SCAN in VASP at 420 eV (PAW, Γ point, dipole correction) then relaxed it for up to 12 steps, towards 0.12 eV/Å. Atoms tagged 0 stayed where the potentials put them, and those tagged 2 moved as one body. A threshold shift is the vacuum step of a blank, which is the same stack with a layer of HfO₂, less this stack's. The learned potential is poor for open 4f shells, so it melted Y in place of Eu, and only the DFT relaxation tells the two apart. There Eu is trivalent, with its 4f electrons held in the core, so their levels are left out of the gap. Our DFT code has no PAW file of Eu, Gd or Yb with 4f in the core, so VASP calculated these cells. The undoped ones are our DFT code's.", "check_against_measurements": "This method missed its check: for six elements, differences between mean shifts were 0.32 V off, where 0.25 was allowed and predicting no change gives 0.44. That supports a large change's direction, and not its size. The other quantities are unchecked. Measured with Al alone, in other stacks: +40 mV for each 10¹⁴/cm² (Suarez-Segovia et al., IEEE Electron Device Letters), and +0.12 V for 0.56 nm of its oxide (Zheng et al., IEEE Transactions on Electron Devices, 2022). No measured shift was compared for Eu.", "limits": "There is no silicon channel, gate metal or fixed charge, and the layer was put at the interface by hand. The potentials have no explicit long-range electrostatics. PET-MAD's energies favour large dipoles more than r²SCAN's do, so it probably exaggerates differences between layers. The slab's free faces can set its gap. The melt's height is fixed by an assumed volume for each oxide, which the added thickness mostly repeats.", "note": "This is one small glass. Its step scatters from glass to glass by 0.6 to 1.2 V, depending on the layer, so only the mean of many is a prediction. A state's shares are of its weight inside VASP's PAW spheres, and another division would give other shares.", "zero_of_the_shifts": "The blank only adds HfO₂ to HfO₂, which should shift nothing, yet its vacuum step lies 0.26 ± 0.05 V from that of the stack with no layer, for an unknown cause. So the zero of these shifts is unsure by about that much, and those from the blank were mostly more negative than the measured ones.", "threshold_shift_of_all_cells_V": {"mean": 0.061, "standard_error": 0.088, "cells": 125, "mean_from_the_stack_with_no_layer": 0.329}, "r2SCAN": {"vacuum_step_hafnia_less_silica_eV": -0.608, "slab_gap_eV": 3.975, "highest_filled_state_shares": {"Si": 0.0, "O": 0.94, "Hf": 0.06, "Al": 0.0, "Eu": 0.0}, "lowest_empty_state_shares": {"Si": 0.0, "O": 0.14, "Hf": 0.74, "Al": 0.0, "Eu": 0.12}, "threshold_shift_V": -1.367, "largest_force_left_eV_per_angstrom": 0.11, "dopants": {"Al": {"effective_coordination_number": 4.37, "oxygen_bond_angstrom": 1.8, "share_of_its_oxygens_on_Si": 0.33, "share_of_its_oxygens_on_Hf": 0.67}, "Eu": {"effective_coordination_number": 5.39, "oxygen_bond_angstrom": 2.308, "share_of_its_oxygens_on_Si": 0.25, "share_of_its_oxygens_on_Hf": 0.75}}, "Si_O_Si_bridges": 40, "oxygens_on_one_Si": 16, "O_O_bonds": 0}, "structure_from_the_learned_potentials": {"cell_angstrom": [10.5, 10.5, 29.0], "elements": "Si Si O O O Si O Si Si O O Si O O Si O O O O O O Si O O Si Si Si Si O O O Si O O O O Si O Si O O O O O Si O O O Si O O Si O Si O O Si O O O Si O Si O O O O O Si O Si O O O O Hf O Hf O Hf O O Hf O Hf Hf O O Hf O O O Hf O Hf O Hf O O O Hf O Hf O Hf Hf O Hf O O O O O O O O O O O O Hf O O O O Hf Hf O O Hf O O O Hf Hf Hf O Hf O O Hf O O O O O Al Eu O O O Al Al O Eu O O O Al Al O O Al O", "tags": "01101100010001111011011010111101100111011111110010010011101000001100010021211111222212222112121221111122111221211121212122121212122221222111221111111111111111111111", "positions_angstrom": [[5.265, 9.789, 6.369], [7.603, 5.747, 9.45], [4.124, 2.18, 13.641], [4.364, 3.748, 6.773], [8.774, 5.406, 10.564], [1.921, 3.225, 18.178], [2.082, 4.79, 7.424], [4.171, 7.804, 8.382], [0.012, 1.104, 7.096], [1.14, 5.93, 10.434], [4.382, 6.175, 8.101], [0.307, 8.926, 6.104], [2.952, 1.602, 7.578], [1.448, 1.5, 12.157], [9.667, 9.446, 11.053], [9.362, 1.903, 12.55], [2.291, 4.97, 12.722], [5.263, 8.869, 7.746], [8.761, 0.238, 10.662], [0.777, 9.715, 11.018], [6.665, 4.502, 8.894], [1.595, 6.276, 11.941], [1.791, 2.931, 9.311], [0.81, 10.486, 6.207], [1.997, 0.184, 11.417], [8.231, 9.89, 6.341], [1.664, 4.592, 14.271], [6.165, 6.986, 11.898], [2.983, 2.065, 18.691], [2.727, 7.387, 12.08], [0.596, 0.721, 8.594], [8.104, 1.41, 11.588], [0.726, 5.685, 14.993], [3.448, 6.298, 5.733], [4.139, 8.991, 5.442], [7.311, 6.889, 13.078], [3.78, 8.472, 11.506], [7.439, 2.464, 10.515], [2.056, 1.378, 8.912], [0.152, 6.523, 12.6], [9.33, 8.292, 9.946], [1.418, 3.995, 19.532], [6.606, 6.693, 10.381], [3.141, 0.345, 15.386], [10.328, 4.929, 10.411], [3.182, 9.844, 12.139], [1.498, 8.148, 5.313], [10.365, 4.466, 8.9], [0.309, 2.596, 12.563], [6.758, 9.815, 5.682], [2.825, 8.132, 7.524], [6.138, 3.219, 9.848], [8.307, 6.558, 8.193], [2.994, 7.885, 5.916], [3.885, 8.192, 9.917], [2.799, 0.6, 10.069], [4.356, 1.383, 15.012], [8.932, 0.849, 6.732], [9.373, 9.085, 12.598], [9.318, 9.075, 5.415], [3.603, 5.219, 6.994], [0.397, 2.699, 6.985], [4.455, 2.186, 7.38], [5.073, 0.924, 6.543], [5.182, 3.624, 11.117], [0.136, 3.795, 11.504], [5.297, 2.321, 8.779], [10.45, 8.149, 7.522], [1.056, 3.74, 8.094], [5.32, 8.372, 12.03], [9.045, 8.014, 8.352], [8.076, 9.159, 7.774], [2.059, 5.628, 23.627], [6.003, 4.254, 14.254], [9.055, 5.628, 23.624], [0.443, 7.114, 16.621], [2.502, 6.853, 16.771], [2.916, 8.069, 18.455], [3.842, 9.791, 17.834], [7.262, 0.496, 19.556], [9.048, 2.818, 23.683], [2.054, 0.377, 23.633], [0.306, 1.669, 23.261], [0.31, 0.416, 21.678], [7.463, 4.276, 19.217], [9.062, 9.506, 22.164], [9.06, 0.379, 23.635], [0.305, 3.142, 21.875], [3.807, 6.917, 23.26], [7.552, 6.202, 18.745], [4.643, 7.238, 18.213], [5.556, 8.067, 23.687], [6.366, 6.591, 17.316], [5.552, 0.377, 23.62], [1.411, 0.465, 16.465], [7.315, 0.41, 21.677], [2.058, 4.255, 22.156], [5.571, 4.085, 19.752], [9.2, 4.483, 20.116], [1.456, 9.038, 17.151], [4.484, 3.98, 12.934], [5.581, 9.77, 20.055], [9.052, 4.253, 22.158], [7.293, 5.664, 21.677], [0.207, 5.548, 19.498], [3.97, 0.369, 19.546], [9.471, 8.432, 17.541], [5.55, 4.257, 22.16], [2.059, 2.819, 23.684], [1.012, 7.38, 19.096], [2.057, 8.07, 23.686], [5.234, 4.924, 16.975], [2.183, 9.589, 19.872], [7.831, 0.229, 17.646], [7.311, 8.388, 21.875], [5.517, 1.536, 18.945], [5.552, 5.625, 23.638], [8.898, 9.682, 20.031], [3.795, 0.408, 21.672], [8.167, 2.247, 19.274], [5.558, 9.499, 22.156], [5.55, 2.818, 23.684], [4.799, 6.853, 15.322], [3.808, 8.384, 21.867], [8.842, 4.427, 14.234], [3.802, 1.668, 23.253], [4.745, 3.225, 18.021], [3.804, 3.132, 21.859], [3.152, 4.547, 14.919], [7.306, 6.917, 23.262], [0.31, 8.388, 21.865], [0.311, 5.665, 21.672], [7.3, 3.138, 21.865], [0.079, 9.374, 19.067], [0.31, 6.921, 23.255], [2.059, 9.505, 22.158], [3.811, 5.661, 21.676], [9.194, 6.256, 13.896], [0.968, 2.579, 17.041], [5.131, 5.954, 12.642], [7.302, 1.671, 23.256], [9.062, 8.067, 23.687], [7.608, 3.836, 17.227], [7.791, 2.189, 15.315], [0.084, 0.532, 18.057], [8.194, 9.954, 15.045], [6.068, 6.073, 14.318], [8.998, 2.054, 17.236], [9.849, 7.851, 15.028], [10.278, 5.542, 17.592], [5.583, 0.282, 14.893], [9.677, 9.455, 14.252], [7.22, 0.816, 14.413], [4.675, 2.292, 16.284], [4.654, 9.026, 15.909], [6.593, 8.504, 16.706], [7.056, 0.934, 12.69], [7.394, 6.016, 15.542], [3.683, 5.566, 16.309], [8.131, 9.296, 16.723], [2.976, 4.297, 17.571], [0.277, 0.111, 14.986], [7.501, 3.982, 15.34], [0.885, 3.192, 13.978]]}, "structure_after_r2SCAN": {"cell_angstrom": [10.5, 10.5, 29.0], "elements": "Si Si O O O Si O Si Si O O Si O O Si O O O O O O Si O O Si Si Si Si O O O Si O O O O Si O Si O O O O O Si O O O Si O O Si O Si O O Si O O O Si O Si O O O O O Si O Si O O O O Hf O Hf O Hf O O Hf O Hf Hf O O Hf O O O Hf O Hf O Hf O O O Hf O Hf O Hf Hf O Hf O O O O O O O O O O O O Hf O O O O Hf Hf O O Hf O O O Hf Hf Hf O Hf O O Hf O O O O O Al Eu O O O Al Al O Eu O O O Al Al O O Al O", "tags": "01101100010001111011011010111101100111011111110010010011101000001100010021211111222212222112121221111122111221211121212122121212122221222111221111111111111111111111", "positions_angstrom": [[5.265, 9.789, 6.369], [7.6, 5.746, 9.444], [4.071, 2.074, 13.543], [4.364, 3.748, 6.773], [8.758, 5.383, 10.56], [1.853, 3.043, 18.123], [2.082, 4.79, 7.424], [4.171, 7.804, 8.382], [0.012, 1.104, 7.096], [1.136, 5.9, 10.433], [4.382, 6.175, 8.101], [0.307, 8.926, 6.104], [2.952, 1.602, 7.578], [1.397, 1.437, 12.108], [9.676, 9.394, 11.036], [9.312, 1.838, 12.506], [2.253, 4.92, 12.711], [5.263, 8.869, 7.746], [8.769, 0.177, 10.618], [0.787, 9.648, 10.967], [6.665, 4.502, 8.894], [1.564, 6.238, 11.948], [1.8, 2.932, 9.308], [0.81, 10.486, 6.207], [1.986, 0.133, 11.387], [8.231, 9.89, 6.341], [1.609, 4.487, 14.24], [6.13, 6.921, 11.889], [2.916, 1.89, 18.642], [2.695, 7.354, 12.089], [0.596, 0.721, 8.594], [8.075, 1.332, 11.537], [0.632, 5.558, 14.943], [3.448, 6.298, 5.733], [4.139, 8.991, 5.442], [7.272, 6.79, 13.068], [3.759, 8.43, 11.512], [7.434, 2.418, 10.482], [2.056, 1.378, 8.912], [0.104, 6.448, 12.584], [9.33, 8.239, 9.94], [1.322, 3.808, 19.47], [6.596, 6.689, 10.368], [3.048, 0.242, 15.288], [10.314, 4.909, 10.416], [3.166, 9.809, 12.131], [1.498, 8.148, 5.313], [10.365, 4.466, 8.9], [0.255, 2.525, 12.513], [6.758, 9.815, 5.682], [2.825, 8.132, 7.524], [6.145, 3.205, 9.84], [8.307, 6.558, 8.193], [2.994, 7.885, 5.916], [3.887, 8.169, 9.922], [2.803, 0.583, 10.056], [4.287, 1.239, 14.904], [8.932, 0.849, 6.732], [9.393, 9.02, 12.573], [9.318, 9.075, 5.415], [3.603, 5.219, 6.994], [0.397, 2.699, 6.985], [4.455, 2.186, 7.38], [5.073, 0.924, 6.543], [5.172, 3.579, 11.096], [0.11, 3.733, 11.461], [5.297, 2.321, 8.779], [10.45, 8.149, 7.522], [1.056, 3.74, 8.094], [5.285, 8.303, 12.064], [9.045, 8.014, 8.352], [8.076, 9.159, 7.774], [1.928, 5.361, 23.515], [5.931, 4.115, 14.191], [8.924, 5.361, 23.512], [0.346, 6.916, 16.603], [2.398, 6.635, 16.726], [2.787, 7.892, 18.368], [3.608, 9.68, 17.735], [7.141, 0.273, 19.464], [8.917, 2.551, 23.571], [1.922, 0.11, 23.521], [0.175, 1.402, 23.149], [0.178, 0.149, 21.566], [7.35, 4.075, 19.164], [8.93, 9.24, 22.052], [8.928, 0.112, 23.523], [0.174, 2.875, 21.763], [3.676, 6.65, 23.148], [7.45, 6.004, 18.709], [4.564, 7.2, 18.0], [5.425, 7.8, 23.575], [6.306, 6.41, 17.256], [5.421, 0.11, 23.508], [1.404, 0.256, 16.488], [7.183, 0.143, 21.565], [1.926, 3.988, 22.044], [5.46, 3.831, 19.689], [9.105, 4.221, 20.011], [1.353, 8.806, 17.081], [4.425, 3.883, 12.894], [5.442, 9.546, 19.947], [8.921, 3.986, 22.046], [7.162, 5.397, 21.566], [0.079, 5.331, 19.42], [3.863, 0.178, 19.474], [9.389, 8.229, 17.508], [5.418, 3.99, 22.048], [1.928, 2.553, 23.572], [0.892, 7.155, 18.992], [1.926, 7.803, 23.574], [5.152, 4.769, 16.981], [2.076, 9.34, 19.811], [7.761, -0.006, 17.584], [7.18, 8.121, 21.763], [5.408, 1.298, 18.833], [5.421, 5.358, 23.526], [8.769, 9.446, 19.948], [3.664, 0.141, 21.56], [8.008, 2.025, 19.192], [5.426, 9.232, 22.044], [5.418, 2.551, 23.572], [4.724, 6.641, 15.256], [3.677, 8.117, 21.755], [8.76, 4.288, 14.147], [3.67, 1.401, 23.142], [4.672, 3.018, 17.939], [3.673, 2.865, 21.747], [3.086, 4.392, 14.89], [7.175, 6.65, 23.15], [0.178, 8.121, 21.753], [0.18, 5.398, 21.561], [7.168, 2.871, 21.753], [-0.027, 9.164, 19.038], [0.178, 6.654, 23.144], [1.927, 9.239, 22.046], [3.68, 5.394, 21.564], [9.132, 6.113, 13.862], [0.92, 2.374, 16.986], [5.096, 5.858, 12.584], [7.171, 1.404, 23.144], [8.931, 7.801, 23.575], [7.491, 3.658, 17.172], [7.687, 2.04, 15.222], [0.061, 0.324, 18.065], [8.136, 9.816, 14.981], [6.019, 5.923, 14.264], [8.944, 1.853, 17.15], [9.75, 7.704, 15.014], [10.191, 5.301, 17.511], [5.505, 0.13, 14.774], [9.644, 9.319, 14.245], [7.149, 0.652, 14.331], [4.625, 2.142, 16.181], [4.571, 8.839, 15.856], [6.569, 8.287, 16.566], [7.019, 0.807, 12.608], [7.329, 5.82, 15.499], [3.619, 5.394, 16.284], [8.091, 9.089, 16.633], [2.913, 4.109, 17.521], [0.208, -0.04, 15.049], [7.431, 3.824, 15.275], [0.831, 3.105, 13.922]]}, "run_times": ["melt and quench of 2 cells with the learned potential PET-MAD, 64 runs (164 atoms): 3,118 to 6,490 s each on 4 vCPUs (AMD EPYC).", "r²SCAN relaxation in VASP, 128 runs (164 atoms): 824 to 10,440 s each on 16 vCPUs (AMD EPYC, Intel Xeon).", "HSE06 single point in VASP, 4 runs (164 atoms): 1,146 to 2,116 s each on 16 vCPUs (AMD EPYC)."]}